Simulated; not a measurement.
{"formula": "Eu2Ni2Al3", "space_group": "C2/m", "property": "electric field gradients and quadrupole couplings", "method": {"name": "r²SCAN", "program": "our DFT code", "known_error": "In our tests on 74 crystals, none a known magnet or with a U, 83 quadrupole couplings lay typically 10% from the measured ones, but small ones can be far off, and in four salts with nearly degenerate d orbitals Fe's Mössbauer splittings were mostly 1.6 to 3 times too large."}, "notes": ["The gradients are for atoms at rest. Vzz is the tensor's principal value of largest size. A coupling is the size of eQVzz/h, for the isotope's tabulated quadrupole moment Q (Stone, IAEA, INDC(NDS)-0833, 2021). A site's number counts its element's sites in the structure's order.", "Spin–orbit coupling is left out, which can move the gradients at and beside Eu. In our tests it moved some heavy elements' by next to nothing, and Bi's in Bi₂Se₃ by over half.", "The gradient at Ni is less sure than the known error says. In our repeats of gradients over 0.3 × 10²¹ V/m² that passed our other checks, our DFT code's and VASP's sizes differed by over a quarter at 17 of 48 sites of Ni and 12 of 44 of Ir, against 4% of all others.", "We haven't compared a gradient at Eu with measurement, so the known error doesn't cover it.", "The gradients are those of the magnetic state, whose order, uneven filling of the orbitals or slight distortion can give a site a gradient or an asymmetry that the structure's symmetry forbids. Where it makes a site's atoms differ, the largest is given. An NQR line leaves out the hyperfine field of that order, which would split it.", "The remaining notes are on the crystal's structure and ground state.", "r²SCAN puts Eu's filled 4f levels too high, which narrows the gap of a compound of divalent Eu or closes it, and its volume can be 5% too small.", "r²SCAN can choose the wrong magnetic order in a metal."], "caution": "Some of these results are doubtful; see the notes after them.", "structure": {"cell": {"a": 10.802, "b": 4.067, "c": 7.203, "beta": 121.01}, "sites": [["Eu", "4i", 0.3626, 0, 0.2279], ["Ni", "4i", 0.3799, 0, 0.7944], ["Al", "2a", 0, 0, 0], ["Al", "4i", 0.1561, 0, 0.4355]], "relaxed_in": "r²SCAN", "starting_structure": "a calculated one from the Alexandria database"}, "values": {"sites": {"Eu": {"Vzz_1e21_V_per_m2": -19.1, "asymmetry": 0.72, "isotope": "151Eu", "quadrupole_coupling_size_MHz": 417, "highest_NQR_line_MHz": 116}, "Ni": {"Vzz_1e21_V_per_m2": 3.17, "asymmetry": 0.6, "isotope": "61Ni", "quadrupole_coupling_size_MHz": 12.4, "highest_NQR_line_MHz": 6.58}, "Al1": {"Vzz_1e21_V_per_m2": 3.45, "asymmetry": 0.86, "Vzz_axis": "at 89° to its shortest bond (to Ni)", "isotope": "27Al", "quadrupole_coupling_size_MHz": 12.2, "highest_NQR_line_MHz": 3.31}, "Al2": {"Vzz_1e21_V_per_m2": 2.18, "asymmetry": 0.34, "Vzz_axis": "at 74° to its shortest bond (to Ni)", "isotope": "27Al", "quadrupole_coupling_size_MHz": 7.74, "highest_NQR_line_MHz": 2.27}}}, "ground_state": {"method": "r²SCAN", "program": "our DFT code", "energy_above_hull_meV_per_atom": 41, "magnetic_order": "ferromagnetic"}, "notes_on_the_results": {"notes": ["By Löwdin's projections, Al1's p orbital along the axis of Vzz holds 0.73 electrons, and the two across it 0.85 each on average; Al2's p orbital along the axis of Vzz holds 0.73 electrons, and the two across it 0.78 each on average. These counts move charge from anions to cations, so they compare only between sites with like neighbours, and to about 0.03 electron. In our tests an imbalance of under 0.2 electron followed the gradient poorly.", "At Eu and Ni, a coarser mesh of k-points may change the gradient by up to a quarter, or by 0.04 × 10²¹ V/m² where it is small.", "Where the asymmetry is near 1, Vzz's sign and axis say little."]}, "run_times": {"this_property": ["Our DFT code, r²SCAN single point with electric field gradients, 2 runs (7 atoms, spin-polarised): 64 s (3,267 k-points) and 71 s (1,536 k-points) on 16 vCPUs.", "Our DFT code, r²SCAN single point (7 atoms, 672 k-points, spin-polarised): 50 s on 16 vCPUs (Intel Xeon).", "Together these used 49 vCPU-minutes."]}}